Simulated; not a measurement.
{"formula": "CoVBr6", "space_group": "C2/m", "property": "band gap", "method": {"name": "HSE06, without phonons or spin–orbit coupling", "program": "dft", "known_error": "In our tests on 44 magnetic insulators of 3d metals, HSE06 missed the measured gap, mostly an edge of absorption, by 0.7 eV on average, and was usually too wide."}, "notes": ["Whether the gap is direct is judged in the zone of the magnetic cell, which is twice as large as the crystal's primitive cell and folds its bands.", "HSE06 can hold up moments and open a false gap in a compound that is really a metal, as many with one d electron or a mixed valence are.", "The remaining notes are on the crystal's structure and ground state.", "r²SCAN+U+rVV10 can choose the wrong magnetic order, or give one to a crystal that really has none."], "caution": "The crystal's structure or ground state is in some doubt; see the notes after the results.", "structure": {"cell": {"a": 6.409, "b": 11.165, "c": 6.174, "beta": 89.21}, "sites": [["Co", "2a", 0, 0, 0], ["V", "2c", 0, 0, 0.5], ["Br", "4i", 0.3137, 0, 0.2644], ["Br", "8j", 0.1533, 0.1558, 0.7402]], "relaxed_in": "r²SCAN+U+rVV10 (U = 2.3 eV on Co and 1 eV on V)", "starting_structure": "a calculated one from the Alexandria database"}, "values": {"band_gap_eV": 1.47, "gap_type": "indirect", "least_direct_gap_eV": 1.59, "sizes_of_the_largest_moments_within_atomic_spheres_μB": {"Co": 2.65, "V": 1.08}}, "ground_state": {"method": "r²SCAN+U+rVV10", "program": "dft", "energy_above_hull_meV_per_atom": 72, "band_gap_eV": 0.59, "magnetic_order": "antiferromagnetic", "kind_of_order_is_decided_in_this_method": false}, "notes_on_the_results": {"notes": ["The remaining notes are on the crystal's structure and ground state.", "The magnetic order is undecided, since a last start reached a state below the one that is given, and no other orders were tried there.", "Relaxed from the opposed order's symmetrised structure and larger moments, the crystal reaches a state with parallel spins that lies 2.1 meV per Co or V atom below the state that is given, with a gap of about 0.5 eV."]}, "run_times": {"this_property": ["HSE06 single point with band energies (16 atoms, 18 k-points, bands at 10 k-points, spin-polarised): 2.1 min on 16 vCPUs (Intel Xeon)."]}}